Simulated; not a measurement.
{"formula": "CuCd2NpO6", "space_group": "C2/m", "property": "magnetic ground state among collinear orders", "method": {"name": "r²SCAN+U (U = 3 eV on Cu)", "program": "dft", "known_error": "It can choose the wrong order, or give one to a crystal that really has none, and on three antiferromagnets of divalent Cu in our tests, r²SCAN with a U made the strongest coupling 1.3 to 1.9 times the measured one."}, "notes": ["The moments are spins alone, and a site's is that within a sphere whose radius is about 0.4 of its atom's shortest bond.", "A label such as O1 counts that element's sites, in the structure's order.", "The values with spin–orbit coupling rest on a further run, with no atom moved and the spins started along c. All the others leave it out. A small change in an actinide's spin doesn't show that the coupling matters little.", "A partly filled 5f shell has several states in r²SCAN, and a calculation can end in one that is up to 0.1 eV per atom above the lowest, with another gap and another ranking of the magnetic orders.", "The moments on neptunium are the spins alone, without the orbital moment, which opposes the spin and is usually as large or larger. The real moments on neptunium, and their order, may be quite different, or they may vanish.", "r²SCAN puts the filled 5f levels of neptunium too high and the empty ones too low, so the real gap may be much wider than r²SCAN's, as it was by 1.5 to 2 eV in our tests of three dioxides.", "With spin–orbit coupling a gap in r²SCAN+U is usually too narrow, so it needn't be nearer the real one than the gap without."], "caution": "Some of these results are doubtful; see the notes after them.", "structure": {"cell": {"a": 10.064, "b": 5.623, "c": 5.313, "beta": 119.04}, "sites": [["Cu", "2a", 0, 0, 0], ["Cd", "4i", 0.2521, 0, 0.8096], ["Np", "2d", 0, 0.5, 0.5], ["O", "4i", 0.2957, 0, 0.4491], ["O", "8j", 0.0765, 0.2389, 0.8368]], "relaxed_in": "r²SCAN+U (U = 3 eV on Cu)", "starting_structure": "a calculated one from the Alexandria database"}, "values": {"magnetic_order": "antiferromagnetic", "kind_of_order_is_decided_in_this_method": true, "net_moment_μB_per_formula_unit": 0.0, "site_moments_μB": {"Cu": [0.67, -0.67], "Np": [1.01, -1.01], "O1": [0.04, -0.04]}, "with_spin_orbit": {"sizes_of_spin_moments_μB": {"Cu": 0.67, "Np": 0.94}}, "without_it_on_the_same_k_points": {"sizes_of_spin_moments_μB": {"Cu": 0.67, "Np": 1.01}}, "list_of_orders": [{"order": "the ground state's order (spins opposed in none of the Cu–Np pairs at 3.87 Å and all at 4.40 Å)", "energy_meV_per_magnetic_atom": -0.6}, {"order": "parallel spins", "energy_meV_per_magnetic_atom": 0}, {"order": "spins opposed in 1/4 of the Cu–Np pairs at 3.87 Å and all at 4.40 Å", "energy_meV_per_magnetic_atom": 5.5}, {"order": "spins opposed in half of the Cu–Np pairs at 3.87 Å and all at 4.40 Å", "energy_meV_per_magnetic_atom": 10.0}, {"order": "Cu opposed to Np (spins opposed in all of the Cu–Np pairs at 3.87 Å and all at 4.40 Å)", "energy_meV_per_magnetic_atom": 28}]}, "ground_state": {"method": "r²SCAN+U", "program": "dft", "energy_above_hull_meV_per_atom": 24}, "notes_on_the_results": {"notes": ["By their coarse meshes of k-points, the list's energies can be several meV off.", "Spins are parallel out to 3.87 Å, and opposed in all of the Cu–Np pairs at 4.40 Å and in none of the Cu–Cu pairs at 5.31 Å. The spins form alternating (100) layers, 4.4 Å apart. The pairs that O bridges at over 140° are Cu–O–Np at 3.87 Å (141°), all parallel.", "This is the lowest state found from 11 collinear starts. The list's distances and energies, per Cu or Np atom, are from rougher runs with fewer k-points, on the structure relaxed from parallel spins. With the full k-points, and relaxed only where that promised a gain, this state lies 0.6 meV per Cu or Np atom below parallel spins. Relaxing this order promised next to no gain, so its structure is the one to which the parallel start relaxed. The list leaves out further states, from +10.6 up.", "The electrons with a U may settle in several states, and this is the lowest that a search found in this cell."]}}